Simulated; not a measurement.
{"formula": "HgCdO2", "space_group": "R-3m", "property": "point defect", "of": {"defect": "Li on Cd's site"}, "method": {"name": "r²SCAN supercell at one k-point, searched from several starting structures in PBEsol, corrected for its size, and set against HSE06's band edges", "program": "VASP 6.6.1, with our DFT code for the band edges and the permittivity, and pydefect 0.10.1 for the correction", "known_error": "Twenty-four acceptors' levels were 0.26 eV from measured ones on average, and mostly too deep; formation energies were 0.5 eV off for Schottky and Frenkel pairs, nearly all in halides, and a like calculation of neutral oxygen vacancies was 0.8 eV off."}, "notes": ["Charges from +1 to −1 were calculated, in a supercell of 48 atoms whose images lie 9.6 Å apart. There, at one mean-value k-point, away from Γ, VASP relaxed nine defect structures with PBEsol, and then, with r²SCAN, the best at each charge that the defect held. A relaxation stops, often at its first step in the second functional, once it is predicted to gain under 4 meV more in the first or 8 meV in the second, and that gain is counted. One that runs out of steps may have up to 50 meV left. The size correction (after Kumagai and Oba) uses a static permittivity of 7.4 to 10.5 by axis.", "Only the nearest neighbours are listed, so longer bonds may be left out.", "The remaining notes are on the crystal's structure and ground state.", "The gap of an oxide of Zn, Cd, In or tetravalent Sn in r²SCAN is often half the real one."], "caution": "Some of these results are doubtful; see the notes after them.", "values": {"host_band_gap_eV": 1.92, "stable_charges": [0, -1], "transition_levels": [{"charges": "0/-1", "above_valence_band_eV": 0.23, "below_conduction_band_eV": 1.69, "kind": "shallow acceptor"}], "formation_energy_with_fermi_level_at_valence_band_top_eV": {"+1": 2.76, "0": 2.36, "-1": 2.59}, "formation_energy_with_fermi_level_in_mid_gap_eV": 1.64, "growth_for_these_energies": {"chemical_potentials_from_elements_at_0_K_eV": {"Li": -2.8, "Cd": -1.61}, "in_equilibrium_with": ["elemental Hg", "solid CdO from the Materials Project", "solid Li₂HgO₂ from our own calculations"]}}, "structure": {"cell": {"a": 3.49, "c": 18.682}, "sites": [["Hg", "3a", 0, 0, 0], ["Cd", "3b", 0, 0, 0.5], ["O", "6c", 0, 0, 0.1057]], "relaxed_in": "r²SCAN", "starting_structure": "a calculated one from the Materials Project"}, "ground_state": {"method": "r²SCAN", "program": "our DFT code", "energy_above_hull_meV_per_atom": 0, "magnetic_order": "none"}, "notes_on_the_results": {"notes": ["Aligned by the mean electrostatic potential, HSE06's valence-band top lies 0.70 eV below r²SCAN's, and its conduction-band bottom 0.35 eV above r²SCAN's, whose gap is 0.87 eV with the supercell's settings. These values leave out spin–orbit coupling, which widens the ground state's gap by 0.04 eV. Unless it is said below, a deep level stays put while those edges move, so its depth changes by that edge's shift.", "The level (0/−1) is shallow: no deeper state of its hole was found by a search that began in PBEsol, and a hydrogen-like model with a calculated band mass of 1.2 free-electron masses binds it by roughly 0.23 eV. No positive state was found to be stable in the gap (though the crossing (+1/−1) lies only 0.08 eV inside the valence band).", "At a charge of −1, it has 6 O at 2.22 to 2.31 Å, where Cd had 6 O at 2.31 Å.", "At a charge of +1 it or the atoms near it can rearrange, but the best such structure that was found misses being stable by 0.40 eV where it comes nearest: it has 5 O at 1.97 to 2.35 Å, where Cd had 6 O at 2.31 Å (of which 1 O is now 2.57 Å away), and lies 0.4 Å off the site, and 2 O atoms have moved 0.8 Å towards the defect's site, and two O have formed a bond of 1.55 Å.", "By these energies the crystal can't form from O₂ at 1000 K and 1 bar (−1.10 eV for O), so the growth that needs the least of that gas is taken, whether or not it is the best."]}, "run_times": {"this_property": ["Our DFT code, HSE06 single point (4 atoms, 256 k-points): 15 s on 16 vCPUs (AMD EPYC).", "Our DFT code, r²SCAN single point with band energies (4 atoms, 432 k-points, bands at 4 k-points): 5 s on 4 vCPUs (AMD EPYC).", "Our DFT code, r²SCAN DFPT Γ-point phonons, permittivity and Born charges with their ground state (4 atoms, 432 k-points, 1,372-point k-mesh for the density and further k-points of its own for the field's response): 41 s on 16 vCPUs (AMD EPYC).", "pydefect, finite-size charge corrections, 9 runs: 2 to 3 s each on 4 vCPUs (AMD EPYC), summing to 21 s.", "Its runs, timed or not, include those on the perfect crystal, and any on an element, but not those behind its hull of competing phases."]}}